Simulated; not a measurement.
{"formula": "Ag2In6Sn", "space_group": "C2/m", "property": "orbital make-up of the electronic states", "method": {"name": "r²SCAN, with Löwdin's projections of the states", "program": "our DFT code", "known_error": "In our tests on 61 crystals, our DFT code and VASP agreed within 0.05 eV on a centre and 1 point on a share nine times in ten, but another choice of orbitals often changes a share by 10 to 60% of itself, and typically moves a centre by 0.1 eV, or by 0.3 for an early metal's d and 0.7 for a metal's p."}, "notes": ["Our DFT code projects the states on free atoms' orbitals, made orthogonal by Löwdin's method, and our own script averages over energy, so counts and shares are approximate.", "A shell's centre is the mean energy of the middle 80% of its filled states, over all its element's atoms, and its marks are the means around their 10% and 90% points. Its count includes its share of the bonds, so a formally empty shell has one too.", "Energies are from the Fermi level, and states are counted down to −12 eV, or −17 for In 5s, In 5p, Sn 5s and Sn 5p. A shell may have gaps between its marks, so its centre is a mean and needn't be a level. Weight in a distant band can pull a mark far out, and the centre too.", "Densities of states are of both spins, and are converged to about 5%, except beside narrow peaks and in dips. Those at the Fermi level are averaged over about 0.1 eV, so beside a steep edge they take in its tail.", "The rest of the states lies in shells that aren't named, such as most elements' outer s, or in no orbital, as between the atoms. Most metals' empty p shells aren't projected on, so their neighbours' counts and shares take in part of that weight.", "These states are calculated without spin–orbit coupling, which would split In 5p and Sn 5p.", "The remaining notes are on the crystal's structure and ground state.", "r²SCAN puts grey tin, the reference for Sn, about 0.1 eV per atom too far below white tin, the metal (against the real difference in Mehl et al., arXiv:2010.07168). So a metal's formation energy can be about 0.1 eV too high for each Sn atom, as our fit to measured intermetallics also finds, with a wide scatter. That changes its energy above the hull only where elemental Sn is a competing phase."], "structure": {"cell": {"a": 8.752, "b": 4.587, "c": 11.855, "beta": 103.25}, "sites": [["Ag", "4i", 0.503, 0, 0.3719], ["In", "4i", 0.1312, 0, 0.2727], ["In", "4i", 0.1644, 0, 0.5768], ["In", "4i", 0.3727, 0, 0.1196], ["Sn", "2a", 0, 0, 0]], "relaxed_in": "r²SCAN", "starting_structure": "a calculated one from the Alexandria database"}, "values": {"filled_shells": {"Ag 4d": {"electrons_per_atom": 9.7, "centre_eV": -5.45, "lower_mark_eV": -6.2, "upper_mark_eV": -4.5}, "In 5s": {"electrons_per_atom": 1.3, "centre_eV": -5.05, "lower_mark_eV": -8.5, "upper_mark_eV": -1.1}, "In 5p": {"electrons_per_atom": 1.9, "centre_eV": -3.47, "lower_mark_eV": -7.8, "upper_mark_eV": -0.6}, "Sn 5s": {"electrons_per_atom": 1.4, "centre_eV": -7.15, "lower_mark_eV": -9.4, "upper_mark_eV": -2.3}, "Sn 5p": {"electrons_per_atom": 2.6, "centre_eV": -3.11, "lower_mark_eV": -6.7, "upper_mark_eV": -0.8}}, "states_at_the_fermi_level_per_eV_per_atom": 0.37, "mean_states_per_eV_per_atom_in_ranges_from_the_fermi_level": {"−1.5 to 0 eV": 0.38, "−0.3 to 0 eV": 0.36, "0 to 0.3 eV": 0.41, "0 to 1.5 eV": 0.4}, "shares_at_the_fermi_level_percent": {"In 5p": 54, "In 5s": 25, "Sn 5p": 8, "Ag 4d": 3, "Sn 5s": 2, "the rest": 7}, "states_at_the_fermi_level_per_eV_per_atom_of_its_element": {"Ag 4d": 0.057, "In 5s": 0.14, "In 5p": 0.3, "Sn 5s": 0.078, "Sn 5p": 0.27}}, "ground_state": {"method": "r²SCAN", "program": "our DFT code", "energy_above_hull_meV_per_atom": 68, "magnetic_order": "none"}, "notes_on_the_results": {"notes": ["Within 1.5 eV of the Fermi level the density of states, per eV and atom and averaged over about 0.1 eV, is highest (0.49) at the upper end of that range. Within 1.5 eV of the Fermi level it is lowest (0.34) at +0.55 eV."]}, "run_times": {"this_property": ["Our DFT code, r²SCAN single point with density of states (9 atoms, 243 k-points, 1,536-point k-mesh for the density of states): 44 s on 16 vCPUs (AMD EPYC)."]}}